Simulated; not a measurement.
{"formula": "BaCuSF", "space_group": "P4/nmm", "property": "self-trapping of a carrier as a small polaron", "of": {"carrier": "hole"}, "method": {"name": "r²SCAN supercell at one k-point, searched from several distortions in PBEsol, with the carrier's self-interaction avoided by taking its energy from an orbital of the distorted, neutral cell and its forces from a run with a twentieth of it", "program": "VASP 6.6.1, with our DFT code for the permittivities", "known_error": "In 34 cases in oxides and halides, of which only three were free holes, it agreed with measurement on whether a carrier traps itself."}, "notes": ["A starting distortion around a single atom was calculated for Cu, S and F, and for no other element.", "The remaining notes are on the crystal's structure and ground state.", "r²SCAN puts Cu's and Ag's filled d levels too high, so such a compound's gap is typically 0.6 to 1.1 eV too narrow, and can close."], "structure": {"origin_choice": 2, "cell": {"a": 4.092, "c": 9.071}, "sites": [["Ba", "2c", 0.25, 0.25, 0.3209], ["Cu", "2a", 0.75, 0.25, 0], ["S", "2c", 0.25, 0.25, 0.8568], ["F", "2b", 0.75, 0.25, 0.5]], "relaxed_in": "r²SCAN", "starting_structure": "a calculated one from the Materials Project"}, "values": {"trapping_energy_eV": 0.0}, "ground_state": {"method": "r²SCAN", "program": "our DFT code", "energy_above_hull_meV_per_atom": 0, "magnetic_order": "none"}, "notes_on_the_results": {"notes": ["The supercell has 64 atoms, and its images lie 11.6 Å apart. In that cell, at one mean-value k-point, away from Γ, VASP relaxed six starting distortions with PBEsol, in which none bound the hole, and then the likeliest of them with r²SCAN. In r²SCAN, at that k-point, the undistorted cell's highest filled orbital is 67% on Cu and 32% on S, counting only what lies within spheres about the atoms.", "No self-trapped hole was found. From the likeliest starting structure it spread too far to count as localised in both functionals, even when the forces that it exerts on the atoms were artificially increased. So the trapping energy is given as 0. A large polaron, wider than the cell, isn't ruled out."]}, "run_times": {"this_property": ["Our DFT code, r²SCAN single point (8 atoms, 64 k-points): 16 s on 4 vCPUs (AMD EPYC 7R43).", "Our DFT code, r²SCAN DFPT Γ-point phonons, permittivity and Born charges with their ground state (8 atoms, 100 k-points, further k-points of its own for the field's response): 63 s on 4 vCPUs (Intel Xeon 6975P-C)."]}}